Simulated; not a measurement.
{"formula": "Sr3FeRhO7", "space_group": "I4mm", "property": "relaxed structure and formation energy", "method": {"name": "r²SCAN", "program": "dft", "known_error": "On oxides and halides in our tests, it missed measured formation enthalpies by 0.07 eV per atom and volumes by 1% on average. Its competing phases and elements may have used any of our builds. Put on one zero, their energies agreed within 0.13 meV per atom in nine of ten, but about one magnetic run in fifty ended in another state."}, "notes": ["A learned potential took the relaxation's first steps, and DFT finished it. No distortion of lower symmetry was looked for, except any that an order of spins or orbitals brings, so the crystal may be unstable against one.", "The hull is built from a list of measured and predicted phases of these elements, in the same method. Most of those were relaxed by a learned potential and then loosely by DFT, which in a few left the potential's cell as it was.", "In our tests the cohesive energies of 22 transition metals missed by 0.4 eV per atom on average, and a compound carries its elements' errors in proportion.", "The states at the Fermi level are averaged over about 0.1 eV.", "A label such as Sr1 counts that element's sites, in the structure's order.", "Our list of phases has no other structure of this formula, so none was compared.", "Without a U, r²SCAN can turn an insulating oxide or halide with moments into a metal.", "The calculation leaves out spin–orbit coupling, which is strong on Rh, and can change or remove the moments, and with them the order and any gap.", "r²SCAN can give a metal moments that are too large, or that the real one lacks, and can choose the wrong order."], "caution": "Some of these results are doubtful; see the notes after them.", "structure": {"cell": {"a": 3.883, "c": 20.156}, "sites": [["Sr", "2a", 0, 0, 0], ["Sr", "2a", 0, 0, 0.1784], ["Sr", "2a", 0, 0, 0.3665], ["Fe", "2a", 0, 0, 0.5841], ["Rh", "2a", 0, 0, 0.7788], ["O", "2a", 0, 0, 0.4902], ["O", "2a", 0, 0, 0.6772], ["O", "2a", 0, 0, 0.8784], ["O", "4b", 0, 0.5, 0.0847], ["O", "4b", 0, 0.5, 0.2768]], "relaxed_in": "r²SCAN", "before_relaxation": {"source": "a calculated one, made by putting other elements into a structure from the Materials Project or the Crystallography Open Database and relaxing it with the learned potential PET-OMat", "space_group": "I4mm", "cell": {"a": 3.913, "c": 20.866}, "sites": [["Sr", "2a", 0, 0, 0], ["Sr", "2a", 0, 0, 0.1767], ["Sr", "2a", 0, 0, 0.3698], ["Fe", "2a", 0, 0, 0.5824], ["Rh", "2a", 0, 0, 0.7809], ["O", "2a", 0, 0, 0.4872], ["O", "2a", 0, 0, 0.6862], ["O", "2a", 0, 0, 0.8792], ["O", "4b", 0, 0.5, 0.088], ["O", "4b", 0, 0.5, 0.2832]]}}, "values": {"formation_energy_eV_per_atom": -2.23, "energy_above_hull_meV_per_atom": 17, "cohesive_energy_eV_per_atom": 5.18, "band_gap_eV": 0.0, "states_at_fermi_level_per_eV_per_atom": 0.25, "unenhanced_sommerfeld_coefficient_mJ_per_K2_per_mol_of_atoms": 0.58, "density_g_per_cm3": 5.83, "volume_Å3_per_atom": 12.67, "magnetic_order": "ferromagnetic", "kind_of_order_is_decided_in_this_method": false, "net_moment_μB_per_formula_unit": 4.92, "dimensions_of_bonding": 3, "is_polar": true, "nearest_neighbours_Å": {"Fe–O": 1.88, "Rh–O": 1.94, "Sr–O": 2.45}, "neighbours": {"Sr1": "9 O (1 at 2.45, 4 at 2.59 and 4 at 2.75 Å)", "Sr2": "12 O (4 at 2.71, 4 at 2.75 and 4 at 2.78 Å) [SrO₁₂ cuboctahedron]", "Sr3": "9 O (1 at 2.49, 4 at 2.65 and 4 at 2.76 Å)", "Fe": "6 O (1 at 1.88, 1 at 1.89 and 4 at 1.94 Å) [FeO₆ octahedron]", "Rh": "6 O (4 at 1.94, 1 at 2.01 and 1 at 2.05 Å) [RhO₆ octahedron]", "O1": "1 Fe at 1.89 Å and 5 Sr (1 at 2.49 and 4 at 2.75 Å)", "O2": "1 Fe at 1.88 Å, 1 Rh at 2.05 Å (Fe–O–Rh 180°) and 4 Sr at 2.75 Å", "O3": "1 Rh at 2.01 Å and 5 Sr (1 at 2.45 and 4 at 2.76 Å)", "O4": "2 Fe at 1.94 Å (179° apart) and 4 Sr (2 at 2.59 and 2 at 2.71 Å)", "O5": "2 Rh at 1.94 Å (178° apart) and 4 Sr (2 at 2.65 and 2 at 2.78 Å)"}, "shortest_distances_of_other_pairs_Å": {"Sr–Fe": 3.23, "Sr–Rh": 3.27, "Sr–Sr": 3.6, "Fe–Fe": 3.88, "Rh–Rh": 3.88, "Fe–Rh": 3.92}, "lowest_mixture_of_other_formulas": [{"formula": "Sr4Fe3O10", "space_group": "I4/mmm", "share_of_atoms": 0.472, "formation_energy_eV_per_atom": -2.388, "structure_is_from": "Alexandria"}, {"formula": "Sr2RhO4", "space_group": "I4_1/acd", "share_of_atoms": 0.389, "formation_energy_eV_per_atom": -2.217, "structure_is_from": "the Materials Project"}, {"formula": "SrRhO3", "space_group": "Cmcm", "share_of_atoms": 0.139, "formation_energy_eV_per_atom": -1.853, "structure_is_by_analogy": true}], "energy_above_that_mixture_meV_per_atom": 17}, "notes_on_the_results": {"notes": ["In r²SCAN+U the crystal comes out antiferromagnetic instead.", "Through its 9 O, Sr1 shares faces with 5 Sr and 4 Fe, edges with 4 Sr, and corners with 8 Sr and 1 Rh. Through its 12 O, Sr2 shares faces with 6 Sr, 4 Fe and 4 Rh, and corners with 12 Sr. Through its 9 O, Sr3 shares faces with 5 Sr and 4 Rh, edges with 4 Sr, and corners with 8 Sr and 1 Fe. Through its 6 O, Fe shares faces with 8 Sr, and corners with 1 Sr, 4 Fe (Fe–O–Fe 179°) and 1 Rh. Through its 6 O, Rh shares faces with 8 Sr, and corners with 1 Sr, 1 Fe and 4 Rh (Rh–O–Rh 178°).", "The formation energy is relative to fcc Sr (ferromagnetic in r²SCAN, unlike the real metal; the moments lower that metal by about 8 meV per Sr atom), ferromagnetic bcc Fe, fcc Rh and O₂ molecules.", "The magnetic order is undecided, since the lowest states are too close to rank with confidence."]}, "run_times": {"relaxation_and_ground_state": ["r²SCAN single point, 13 runs (12 atoms): from 18 s (128 k-points, spin-polarised, light settings) to 40 s (243 k-points, spin-polarised, light settings) on 4 vCPUs (Intel Xeon), summing to 5.5 min.", "r²SCAN single point, 17 runs (spin-polarised): from 7 s (24 atoms, 100 k-points, light settings) to 5.8 min (48 atoms, 144 k-points, light settings) on 16 vCPUs, summing to 12 min.", "r²SCAN relaxation, 3 runs (12 atoms, 256 k-points, spin-polarised): from 25 s (9 steps) to 38 s (6 steps) on 16 vCPUs (Intel Xeon), summing to 90 s.", "r²SCAN single point with band energies (12 atoms, 784 k-points, bands at 157 k-points, spin-polarised): 54 s on 16 vCPUs (Intel Xeon).", "Together these used 4.2 vCPU-hours."]}}